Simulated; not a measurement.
{"formula": "RbClO3", "space_group": "R3m", "property": "the phonon spectrum, its stability, and the vibrational entropy and zero-point energy", "method": {"name": "harmonic phonons, starting from the crystal as relaxed in r²SCAN", "program": "dft", "settings": {"functional": "PBEsol"}, "run_in": "PBEsol", "as_run": ["The crystal was first relaxed again in that method, from 17.30 to 17.57 Å³ per atom.", "The LO–TO splitting is from Born charges and ε∞ found by perturbation theory with PBEsol."], "by_quantity": ["standard entropy: PBEsol, harmonic, at 298 K, on the crystal relaxed again in that", "heat capacity: PBEsol, harmonic, at constant volume, at 298 K, on the crystal relaxed again in that", "highest phonon at Γ without LO–TO splitting: PBEsol, harmonic, on the crystal relaxed again in that"], "in_general": "Force constants come from frozen waves, after relaxing the crystal again if the functional is another, and the LO–TO splitting from Born charges. Anharmonicity is left out, so a structure that heat keeps stable can have imaginary modes. Soft modes depend strongly on the cell, and therefore on the functional. Nine in ten simple crystals' entropies lie within 6% of measured ones (76 tests; CRC Handbook; Robie and Hemingway, 1995). The DFT code gives the forces and Born charges. Our own scripts find the force constants and frequencies at the calculated wavevectors. phonopy interpolates between them, and the scripts sum over its modes."}, "notes": ["Harmonic phonons with PBEsol, by frozen waves at 13 distinct wavevectors, interpolated by phonopy from a superlattice that is at least 17 Å across. The crystal was first relaxed again in that method, from 17.30 to 17.57 Å³ per atom. The LO–TO splitting is from Born charges and ε∞ found by perturbation theory with PBEsol.", "Dispersion: every mode's frequency in cm⁻¹ along three lines from Γ, in the reciprocal axes of the conventional cell, up to the wave that doubles the primitive cell. A point with * is interpolated. At ζ = 0 the modes have the field of a long wave along that line."], "caution": "Some of these results are doubtful; see the notes after them.", "values": {"has_no_imaginary_phonon_by_PBEsol": true, "lowest_optical_phonon_at_Γ_(negative_if_imaginary)_by_PBEsol_in_cm⁻¹": 72, "highest_phonon_at_Γ_without_the_LO_shift_by_PBEsol_in_cm⁻¹": 927, "lowest_phonon_among_the_waves_that_double_the_cell_(negative_if_imaginary)_by_PBEsol_in_cm⁻¹": 41, "most_imaginary_phonon_(negative_or_0_if_there_is_none)_by_PBEsol_in_cm⁻¹": 0, "top_of_the_phonon_spectrum_by_PBEsol_in_cm⁻¹": 1003, "mean_phonon_frequency_by_PBEsol_in_cm⁻¹": 343, "ratio_of_the_lowest_phonon_gap's_upper_edge_to_its_lower_(1_if_there_is_no_gap)_by_PBEsol": 3.15, "zero-point_energy_by_PBEsol_in_meV_per_atom": 63.9, "vibrational_entropy_at_298_K_by_PBEsol_in_J/(K·mol_of_atoms)": 30.6, "harmonic_heat_capacity_at_298_K_by_PBEsol_in_J/(K·mol_of_atoms)": 18.9}, "structure": {"cell": {"a": 6.077, "c": 8.113}, "sites": [["Rb", "3a", 0, 0, 0], ["Cl", "3a", 0, 0, 0.4665], ["O", "9b", 0.1314, 0.8686, 0.3961]], "relaxed_in": "r²SCAN", "starting_structure": "a measured one from the Crystallography Open Database"}, "notes_on_the_results": {"notes": ["Structure in PBEsol: {\"group\": \"R3m\", \"cell\": {\"a\": 6.005, \"c\": 8.438}, \"sites\": [[\"Rb\", \"3a\", 0, 0, 0], [\"Cl\", \"3a\", 0, 0, 0.4743], [\"O\", \"9b\", 0.1338, 0.8662, 0.4066]]} Neighbours: Rb has 12 O (3 at 3.02, 6 at 3.08 and 3 at 3.70 Å) [distorted RbO₁₂ cuboctahedron]. Cl has 3 O at 1.50 Å. O has 1 Cl at 1.50 Å and 4 Rb (1 at 3.02, 2 at 3.08 and 1 at 3.70 Å). The shortest Rb–Cl distance is 3.67 Å.", "Stability: no mode is imaginary at the wavevectors that were calculated. Between them the interpolation dips to 4i cm⁻¹ in a few modes, which is probably its own error.", "At Γ the optical modes are at 72, 95 (×2), 114, 135 (×2), 459 (×2), 586, 919 and 927 (×2) cm⁻¹. That is without the field of a longitudinal wave, with which the highest is 1003 cm⁻¹. No mode elsewhere is higher.", "On the zone's boundary, where a wave doubles the cell, the lowest mode at each point is 41 cm⁻¹ at q = (0, 1/2, 1), 45 cm⁻¹ at q = (1/2, 0, 1/2) and 67 cm⁻¹ at q = (0, 0, 3/2). The softest has 77% of its kinetic energy on Rb and 15% on O. Rb moves furthest. Here q is in the reciprocal axes of the conventional cell.", "Branches, with each element's share of their kinetic energy: 9 from 0 to 146 cm⁻¹ (51% O, 33% Rb, 16% Cl); 2 from 459 to 467 cm⁻¹ (88% O, 12% Cl); 1 from 584 to 595 cm⁻¹ (69% O, 31% Cl); 3 from 912 to 1003 cm⁻¹ (65% O, 35% Cl). The widest gap between them spans 317 cm⁻¹. The lowest gap runs from 146 to 459 cm⁻¹, and the frequency of its upper edge is 3.15 times that of its lower edge.", "The mean frequency is 343 cm⁻¹. By element it is 68 for Rb, 470 for Cl and 393 for O. At 298 K the root-mean-square displacement along one axis, averaged over all directions, is 0.183 Å for Rb, 0.158 Å for Cl and 0.198 Å for O. No displacement here counts as a value, and each may be far off, since they rest on the longest waves, which the interpolation makes too soft.", "The zero-point energy is 63.9 meV per atom, and the vibrational free energy, with it, is 11 meV per atom at 298 K, −110 at 600 K and −324 at 1000 K. At 298 K the entropy is 30.6 and the heat capacity at constant volume 18.9 J/(K·mol of atoms), which is 76% of 3R. These leave out anharmonicity and thermal expansion.", "Along (ζ, 0, 0), ζ = 0: 0 (×3), 72, 95, 114, 123, 135, 146, 459, 464, 586, 919, 927, 1003; ζ = 3/8*: 41, 45, 71, 73, 90, 111, 112, 134, 137, 460, 466, 585, 917, 930, 992; ζ = 3/4: 46, 65, 74, 82, 91, 100, 103, 125, 131, 463, 465, 586, 917, 940, 965; ζ = 9/8*: 53, 54, 70, 88, 91, 97, 111, 120, 128, 464, 464, 587, 919, 947, 952; ζ = 3/2: 41, 50, 70, 88, 89, 104, 107, 119, 139, 464, 466, 584, 912, 952, 957.", "Along (ζ, ζ, 0), ζ = 0: as above; ζ = 1/6*: 32, 38, 57, 72, 94, 113, 116, 135, 139, 460, 466, 586, 917, 930, 995; ζ = 1/4: 42, 51, 70, 80, 92, 104, 111, 132, 137, 461, 466, 585, 915, 934, 989; ζ = 1/3*: 46, 58, 75, 80, 92, 97, 109, 127, 136, 462, 466, 584, 913, 939, 979; ζ = 1/2: 41, 50, 70, 88, 89, 104, 107, 119, 139, 464, 466, 584, 912, 952, 957.", "Along (0, 0, ζ), ζ = 0: 0 (×3), 95 (×2), 113, 114, 135 (×2), 459 (×2), 595, 927 (×2), 928; ζ = 3/8*: 18 (×2), 31, 95 (×2), 110, 112, 131 (×2), 460 (×2), 593, 926, 932 (×2); ζ = 3/4: 47 (×2), 56, 94 (×2), 101, 113, 124 (×2), 462 (×2), 589, 923, 941 (×2); ζ = 9/8*: 60 (×2), 66, 88 (×2), 91, 118, 121 (×2), 464 (×2), 586, 920, 951 (×2); ζ = 3/2: 67 (×2), 68, 79 (×2), 87, 120 (×2), 121, 465 (×2), 585, 919, 955 (×2)."], "on_the_method": {"caveats": ["Stability: no mode is imaginary at the wavevectors that were calculated. Between them the interpolation dips to 4i cm⁻¹ in a few modes, which is probably its own error."]}}, "run_times": {"this_calculation": ["PBEsol single point, 113 runs: from 4 s (5 atoms, 108 k-points) to 17 s (20 atoms, 32 k-points) on 4 vCPUs, summing to 20 min.", "PBEsol relaxation (5 atoms, 108 k-points, 7 steps): 5 s on 4 vCPUs (AMD EPYC).", "PBEsol single point with band energies, 2 runs (5 atoms, 108 k-points): 4 s (bands at 14 k-points) and 7 s (bands at 102 k-points) on 4 vCPUs (Intel Xeon).", "PBEsol DFPT permittivity and Born charges with their ground state (5 atoms, 108 k-points, 108-point k-mesh for the density and further k-points of its own for the field's response): 6 s on 4 vCPUs (Intel Xeon).", "phonopy, phonon spectrum and thermal properties from given force constants (5 atoms): 2 s on 4 vCPUs (AMD EPYC).", "phonopy, phonon dispersion from given force constants (5 atoms): 1 s on 4 vCPUs (AMD EPYC).", "Together these used 81 vCPU-minutes."]}}